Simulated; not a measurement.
{"formula": "Cs2PbBr3Cl", "space_group": "Immm", "property": "band gap", "method": {"name": "HSE06, without phonons or spin–orbit coupling, but for the values that name the coupling", "program": "dft", "known_error": "In our tests on ten halides of Tl or Pb, HSE06 without spin–orbit coupling missed the measured gap by 0.3 eV on average, either way."}, "notes": ["The change that spin–orbit coupling makes to the gap is from HSE06 made self-consistent with it.", "If this is a halide perovskite, its gap with the coupling is far too narrow: in our tests by 0.5 eV with germanium, and in static cubic cells by 1.1 to 2.1 with tin and 1.5 with lead.", "Coordinates of k are in the reciprocal axes of the conventional cell."], "structure": {"cell": {"a": 5.609, "b": 5.822, "c": 18.017}, "sites": [["Cs", "4i", 0, 0, 0.362], ["Pb", "2a", 0, 0, 0], ["Br", "2d", 0.5, 0, 0.5], ["Br", "4i", 0, 0, 0.1663], ["Cl", "2b", 0, 0.5, 0.5]], "relaxed_in": "r²SCAN+rVV10", "starting_structure": "a calculated one from the Alexandria database"}, "values": {"band_gap_eV": 2.9, "gap_type": "direct", "valence_top_at": "zone-boundary point k = (0.5, 0.5, 0)", "conduction_bottom_at": "zone-boundary point k = (0.5, 0.5, 0)", "least_direct_gap_eV": 2.9, "band_gap_with_spin_orbit_eV": 2.06, "least_direct_gap_with_spin_orbit_eV": 2.06}, "ground_state": {"method": "r²SCAN+rVV10", "program": "dft", "energy_above_hull_meV_per_atom": 27, "band_gap_eV": 2.56, "band_gap_with_spin_orbit_eV": 1.73, "magnetic_order": "none"}, "run_times": {"this_property": ["HSE06 single point with band energies, 2 runs (7 atoms, bands at 1 k-point): 12 s (15 k-points) and 13 s (32 k-points) on 16 vCPUs (Intel Xeon).", "HSE06+SOC single point with band energies (7 atoms, 15 k-points, bands at 1 k-point): 28 s on 16 vCPUs (Intel Xeon).", "Together these used 14 vCPU-minutes."]}}